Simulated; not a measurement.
{"formula": "CdZnSe2", "space_group": "I-42d", "property": "orbital make-up of the electronic states", "method": {"name": "r²SCAN+rVV10, with Löwdin's projections of the states", "program": "our DFT code", "known_error": "In our tests on 61 crystals, our DFT code and VASP agreed within 0.05 eV on a centre and 1 point on a share nine times in ten, but another choice of orbitals often changes a share by 10 to 60% of itself, and typically moves a centre by 0.1 eV, or by 0.3 for an early metal's d and 0.7 for a metal's p."}, "notes": ["Our DFT code projects the states on free atoms' orbitals, made orthogonal by Löwdin's method, and our own script averages over energy, so counts and shares are approximate.", "A shell's centre is the mean energy of the middle 80% of its filled states, over all its element's atoms, and its marks are the means around their 10% and 90% points. Its count includes its share of the bonds, so a formally empty shell has one too.", "In our tests against measurement (in arXiv:1505.05245 and arXiv:2007.11150), r²SCAN put the d states of Zn and Cd 1.6 to 3.2 eV too high.", "Energies are from the valence-band top, and states are counted down to −17 eV. A shell may have gaps between its marks, so its centre is a mean and needn't be a level. Weight in a distant band can pull a mark far out, and the centre too.", "The shares of the highest filled and the lowest empty state are means over any states that are degenerate with them. Those within 0.3 eV can differ, since a flatter band nearby can outweigh that state.", "These states are calculated without spin–orbit coupling, which would split Se 4p.", "The remaining notes are on the crystal's structure and ground state.", "The gap in r²SCAN+rVV10 is typically 20 to 30% too narrow, by our tests."], "caution": "Some of these results are doubtful; see the notes after them.", "structure": {"cell": {"a": 5.895, "c": 11.604}, "sites": [["Cd", "4a", 0, 0, 0], ["Zn", "4b", 0, 0, 0.5], ["Se", "8d", 0.278, 0.25, 0.125]], "relaxed_in": "r²SCAN+rVV10", "starting_structure": "a calculated one from the Alexandria database"}, "values": {"filled_shells": {"Cd 4d": {"electrons_per_atom": 10.0, "centre_eV": -7.96, "lower_mark_eV": -8.1, "upper_mark_eV": -7.7}, "Zn 3d": {"electrons_per_atom": 10.0, "centre_eV": -6.32, "lower_mark_eV": -6.5, "upper_mark_eV": -5.9}, "Se 4p": {"electrons_per_atom": 5.2, "centre_eV": -2.27, "lower_mark_eV": -5.1, "upper_mark_eV": -0.7}}, "shares_within_0.3_eV_of_the_valence_band_top_percent": {"Se 4p": 91, "Zn 3d": 4, "Cd 4d": 3, "the rest": 2}, "shares_within_0.3_eV_of_the_conduction_band_bottom_percent": {"Se 4p": 9, "the rest": 90}, "shares_of_the_highest_filled_state_percent": {"Se 4p": 92, "Zn 3d": 4, "Cd 4d": 3, "the rest": 1}, "shares_of_the_lowest_empty_state_percent": {"Se 4p": 1, "the rest": 99}}, "ground_state": {"method": "r²SCAN+rVV10", "program": "our DFT code", "energy_above_hull_meV_per_atom": 4, "magnetic_order": "none"}, "notes_on_the_results": {"notes": ["At the conduction-band bottom the band is so light that few k-points lie near it, so the shares within 0.3 eV of it may be off by 10 points.", "The rest of the states lies in shells that aren't named, such as most elements' outer s, or in no orbital, as between the atoms. At the conduction-band bottom it is so large that the named shells are a poor description. Most metals' empty p shells aren't projected on, so their neighbours' counts and shares take in part of that weight."]}, "run_times": {"this_property": ["Our DFT code, r²SCAN+rVV10 single point with density of states (8 atoms, 5×5×5 k-mesh, 11×11×11 k-mesh for the density of states): 24 s on 16 vCPUs (AMD EPYC)."]}}